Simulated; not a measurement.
{"formula": "HoTaO4", "space_group": "P2/c", "property": "infrared spectrum", "method": {"name": "r²SCAN, from the harmonic vibrations at Γ and the Born charges", "program": "our DFT code", "known_error": "In our tests of r²SCAN on 200 measured infrared and Raman lines of 41 crystals, half of the frequencies were within 1.6% and nine in ten within 7%, soft ones worst, but no intensity was compared with a measurement; none of those tests used our PAW files with 4f in the core."}, "notes": ["By symmetry, the optical modes are 8Ag + 10Bg, seen in Raman spectra alone; and 7Au + 8Bu, seen in infrared spectra alone.", "Only a few kinds of bond are examined in naming a mode's motion, so it may also stretch others.", "The lines are at their harmonic, transverse frequencies. Stability away from Γ wasn't calculated. Intensities are areas, averaged over directions and for a mole of the formula as it's written. A relative one has the largest as 100, and is null where symmetry forbids the line. Brackets give the direction of the field that is absorbed. Only the main shares of the kinetic energy are given.", "The values leave out spin–orbit coupling.", "The remaining notes are on the crystal's structure and ground state.", "Ho is calculated as trivalent, with its 4f electrons held in the core, so their moment and levels are left out. Its PAW file is pslibrary's, regenerated with an added f projector that was set by agreement with VASP.", "The gap in r²SCAN is usually too narrow, but the 4f levels that are left out, above all Pr's and Tb's, can really lie inside a wide gap, and make the real one narrower still.", "The ground state's values with spin–orbit coupling are our DFT code's without it, plus the changes that VASP finds in r²SCAN, since our DFT code can't add it with our PAW files that hold 4f electrons in the core."], "caution": "Some of these results are doubtful; see the notes after them.", "values": {"infrared_active_lines": 15, "strongest_line_cm-1": 659, "its_intensity_km_per_mol": 1080, "total_intensity_km_per_mol": 5770, "highest_polar_longitudinal_frequency_cm-1": 833, "lines": [{"frequency_cm-1": 109, "symmetry": "Bg", "relative_intensity": null, "raman_active": true, "kinetic_energy": "Ho 62%, Ta 35%"}, {"frequency_cm-1": 110, "symmetry": "Ag", "relative_intensity": null, "raman_active": true, "kinetic_energy": "Ho 50%, Ta 39%"}, {"frequency_cm-1": 125, "symmetry": "Bg", "relative_intensity": null, "raman_active": true, "kinetic_energy": "Ho 82%, Ta 17%"}, {"frequency_cm-1": 138, "symmetry": "Au (∥ b)", "relative_intensity": 3, "raman_active": false, "kinetic_energy": "Ho 57%, Ta 39%"}, {"frequency_cm-1": 141, "symmetry": "Bu (⊥ b)", "relative_intensity": 7, "raman_active": false, "kinetic_energy": "Ho 50%, Ta 28%, O 22%"}, {"frequency_cm-1": 147, "symmetry": "Bg", "relative_intensity": null, "raman_active": true, "kinetic_energy": "Ta 56%, Ho 36%"}, {"frequency_cm-1": 159, "symmetry": "Bu (⊥ b)", "relative_intensity": 16, "raman_active": false, "kinetic_energy": "Ho 39%, O 32%, Ta 29%"}, {"frequency_cm-1": 181, "symmetry": "Bg", "relative_intensity": null, "raman_active": true, "kinetic_energy": "Ta 49%, O 47%"}, {"frequency_cm-1": 182, "symmetry": "Ag", "relative_intensity": null, "raman_active": true, "kinetic_energy": "Ho 45%, O 33%, Ta 22%"}, {"frequency_cm-1": 198, "symmetry": "Bu (⊥ b)", "relative_intensity": 29, "raman_active": false, "kinetic_energy": "O 89%"}, {"frequency_cm-1": 226, "symmetry": "Ag", "relative_intensity": null, "raman_active": true, "kinetic_energy": "O 77%, Ta 20%"}, {"frequency_cm-1": 264, "symmetry": "Au (∥ b)", "relative_intensity": 32, "raman_active": false, "kinetic_energy": "O 95%"}, {"frequency_cm-1": 266, "symmetry": "Bu (⊥ b)", "relative_intensity": 0, "raman_active": false, "kinetic_energy": "O 62%, Ta 20%, Ho 18%"}, {"frequency_cm-1": 284, "symmetry": "Bg", "relative_intensity": null, "raman_active": true, "kinetic_energy": "O 52%, Ta 33%, Ho 16%"}, {"frequency_cm-1": 284, "symmetry": "Ag", "relative_intensity": null, "raman_active": true, "kinetic_energy": "O 86%"}, {"frequency_cm-1": 304, "symmetry": "Bu (⊥ b)", "relative_intensity": 74, "raman_active": false, "kinetic_energy": "O 87%", "motion": "stretches Ta–O"}, {"frequency_cm-1": 321, "symmetry": "Au (∥ b)", "relative_intensity": 4, "raman_active": false, "kinetic_energy": "O 97%"}, {"frequency_cm-1": 356, "symmetry": "Bg", "relative_intensity": null, "raman_active": true, "kinetic_energy": "O 99%"}, {"frequency_cm-1": 387, "symmetry": "Au (∥ b)", "relative_intensity": 60, "raman_active": false, "kinetic_energy": "O 93%"}, {"frequency_cm-1": 416, "symmetry": "Bu (⊥ b)", "relative_intensity": 49, "raman_active": false, "kinetic_energy": "O 95%"}, {"frequency_cm-1": 419, "symmetry": "Ag", "relative_intensity": null, "raman_active": true, "kinetic_energy": "O 99%"}, {"frequency_cm-1": 431, "symmetry": "Bg", "relative_intensity": null, "raman_active": true, "kinetic_energy": "O 99%"}, {"frequency_cm-1": 508, "symmetry": "Ag", "relative_intensity": null, "raman_active": true, "kinetic_energy": "O 100%", "motion": "stretches Ta–O"}, {"frequency_cm-1": 509, "symmetry": "Bg", "relative_intensity": null, "raman_active": true, "kinetic_energy": "O 99%", "motion": "stretches Ta–O"}, {"frequency_cm-1": 537, "symmetry": "Bu (⊥ b)", "relative_intensity": 92, "raman_active": false, "kinetic_energy": "O 89%", "motion": "stretches Ta–O"}, {"frequency_cm-1": 550, "symmetry": "Au (∥ b)", "relative_intensity": 5, "raman_active": false, "kinetic_energy": "O 99%"}, {"frequency_cm-1": 618, "symmetry": "Au (∥ b)", "relative_intensity": 52, "raman_active": false, "kinetic_energy": "O 97%", "motion": "stretches Ta–O"}, {"frequency_cm-1": 659, "symmetry": "Bu (⊥ b)", "relative_intensity": 100, "raman_active": false, "kinetic_energy": "O 92%", "motion": "stretches Ta–O"}, {"frequency_cm-1": 664, "symmetry": "Bg", "relative_intensity": null, "raman_active": true, "kinetic_energy": "O 98%", "motion": "stretches Ta–O"}, {"frequency_cm-1": 670, "symmetry": "Ag", "relative_intensity": null, "raman_active": true, "kinetic_energy": "O 96%", "motion": "stretches Ta–O"}, {"frequency_cm-1": 700, "symmetry": "Bg", "relative_intensity": null, "raman_active": true, "kinetic_energy": "O 94%", "motion": "stretches Ta–O"}, {"frequency_cm-1": 799, "symmetry": "Au (∥ b)", "relative_intensity": 12, "raman_active": false, "kinetic_energy": "O 100%", "motion": "stretches Ta–O"}, {"frequency_cm-1": 818, "symmetry": "Ag", "relative_intensity": null, "raman_active": true, "kinetic_energy": "O 97%", "motion": "stretches Ta–O"}]}, "structure": {"cell": {"a": 5.092, "b": 5.421, "c": 5.284, "beta": 96.42}, "sites": [["Ho", "2e", 0, 0.2347, 0.25], ["Ta", "2f", 0.5, 0.6968, 0.25], ["O", "4g", 0.2502, 0.0811, 0.5975], ["O", "4g", 0.2663, 0.4378, 0.9907]], "relaxed_in": "r²SCAN", "starting_structure": "a calculated one from the Materials Project"}, "ground_state": {"method": "r²SCAN", "program": "our DFT code", "energy_above_hull_meV_per_atom": 0, "magnetic_order_without_4f_moments": "none"}, "notes_on_the_results": {"notes": ["The second strongest line, at 537 cm⁻¹, is 92% as strong as the strongest, so a small error could make them change places.", "The Born charges, as means over directions and each element's atoms, are 4.18 for Ho, 5.52 for Ta and −2.43 for O. A line's dipole needn't follow from the mean Born charges, since their principal values run from −4.04 to −1.25 for O."]}, "run_times": {"this_property": ["Our DFT code, r²SCAN DFPT Γ-point phonons, permittivity and Born charges with their ground state (12 atoms, 72 k-points, 288-point k-mesh for the field's response in a reduced basis, 8×8×8 k-mesh for the sum of the electric susceptibility): 3.6 min on 16 vCPUs (Intel Xeon)."]}}